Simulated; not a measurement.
{"formula": "AlSb", "space_group": "F-43m", "property": "a first look at the phonon spectrum and its stability", "method": {"name": "harmonic phonons in a learned potential, starting from the crystal as relaxed in r²SCAN+rVV10", "program": "the learned potential PET-MAD", "settings": {"potential": "PET-MAD"}, "run_in": "PET-MAD", "by_quantity": ["standard entropy: PET-MAD, harmonic, on a structure that the potential relaxed and DFT didn't, at 298 K", "heat capacity: PET-MAD, harmonic, at constant volume, on a structure that the potential relaxed and DFT didn't, at 298 K", "highest phonon at Γ without LO–TO splitting: PET-MAD, harmonic, on a structure that the potential relaxed and DFT didn't"], "in_general": "The potential, and not DFT, relaxes the crystal. Force constants come from moving each atom in a supercell. A potential has no electric fields or spins, so the LO–TO splitting is missing. In PET-MAD, 14 of 217 non-magnetic crystals known at room temperature have imaginary modes, and nine in ten of the stable ones' entropies lie within 8% of measured ones (CRC Handbook; Robie and Hemingway, 1995). The potential gives the forces, and no DFT is run. Our own scripts relax the crystal, and find the force constants and frequencies at the calculated wavevectors. phonopy interpolates, and the scripts sum over its modes."}, "notes": ["Harmonic phonons in the learned potential PET-MAD, which learned r²SCAN, from moving each atom in a supercell at least 21 Å across. The potential itself relaxed the crystal, to 29.53 Å³ per atom, and every value here is for that structure, which DFT didn't relax. The potential has no electric fields, so a polar insulator's LO–TO splitting is missing, and the top of its spectrum may be too low.", "Dispersion: every mode's frequency in cm⁻¹ along three lines from Γ, in the reciprocal axes of the conventional cell, up to the wave that doubles the primitive cell. A point with * is interpolated."], "structure": {"cell": {"a": 6.159}, "sites": [["Al", "4a", 0, 0, 0], ["Sb", "4c", 0.25, 0.25, 0.25]], "relaxed_in": "r²SCAN+rVV10", "starting_structure": "a measured one from the Crystallography Open Database"}, "values": {"has_no_imaginary_phonon_by_a_learned_potential": true, "lowest_optical_phonon_at_Γ_(negative_if_imaginary)_by_a_learned_potential_in_cm⁻¹": 305, "highest_phonon_at_Γ_without_the_LO_shift_by_a_learned_potential_in_cm⁻¹": 305, "lowest_phonon_among_the_waves_that_double_the_cell_(negative_if_imaginary)_by_a_learned_potential_in_cm⁻¹": 45, "most_imaginary_phonon_(negative_or_0_if_there_is_none)_by_a_learned_potential_in_cm⁻¹": 0, "top_of_the_phonon_spectrum_by_a_learned_potential_in_cm⁻¹": 332, "mean_phonon_frequency_by_a_learned_potential_in_cm⁻¹": 190, "ratio_of_the_lowest_phonon_gap's_upper_edge_to_its_lower_(1_if_there_is_no_gap)_by_a_learned_potential": 1.89, "zero-point_energy_by_a_learned_potential_in_meV_per_atom": 35.4, "vibrational_entropy_at_298_K_by_a_learned_potential_in_J/(K·mol_of_atoms)": 33.7, "harmonic_heat_capacity_at_298_K_by_a_learned_potential_in_J/(K·mol_of_atoms)": 22.8}, "notes_on_the_results": {"notes": ["Stability: no mode is imaginary at the wavevectors that were calculated, and the interpolation finds none between them, though it can miss a weak instability to a uniform strain.", "At Γ the optical modes are at 305 (×3) cm⁻¹. The whole spectrum's top is 332 cm⁻¹.", "On the zone's boundary, where a wave doubles the cell, the lowest mode at each point is 45 cm⁻¹ at L and 60 cm⁻¹ at X. The softest has 82% of its kinetic energy on Sb and 18% on Al, and moves the atoms mostly across the wavevector.", "Branches, with each element's share of their kinetic energy: 3 from 0 to 148 cm⁻¹ (87% Sb, 13% Al); 3 from 279 to 332 cm⁻¹ (87% Al, 13% Sb). The gap between them is 131 cm⁻¹ wide, and the frequency of its upper edge is 1.89 times that of its lower edge.", "The mean frequency is 190 cm⁻¹. By element it is 267 for Al and 114 for Sb. At 298 K the root-mean-square displacement along one axis is 0.113 Å for Al and 0.106 Å for Sb.", "The zero-point energy is 35.4 meV per atom, and the vibrational free energy, with it, is −20 meV per atom at 298 K, −154 at 600 K and −391 at 1000 K. At 298 K the entropy is 33.7 and the heat capacity at constant volume 22.8 J/(K·mol of atoms), which is 92% of 3R. These leave out anharmonicity, thermal expansion and any part of the electrons or spins.", "Along (ζ, 0, 0), ζ = 0: 0 (×3), 305 (×3); ζ = 1/4*: 37 (×2), 54, 299 (×2), 316; ζ = 1/2: 56 (×2), 104, 285 (×2), 328; ζ = 3/4*: 59 (×2), 137, 279 (×2), 329; ζ = 1: 60 (×2), 148, 280 (×2), 332.", "Along (ζ, ζ, 0), ζ = 0: as above; ζ = 1/4: 36, 51, 79, 294, 299, 317; ζ = 1/2: 57, 86, 122, 288, 288, 307; ζ = 3/4: 61, 89, 136, 281, 283, 313; ζ = 1: 60 (×2), 148, 280 (×2), 332.", "Along (ζ, ζ, ζ), ζ = 0: as above; ζ = 1/8*: 27 (×2), 54, 302 (×2), 311; ζ = 1/4*: 41 (×2), 101, 297 (×2), 316; ζ = 3/8*: 44 (×2), 134, 294 (×2), 318; ζ = 1/2: 45 (×2), 145, 294 (×2), 320."]}, "run_times": {"this_calculation": ["The learned potential PET-MAD, relaxation, and finite-displacement phonons in a supercell (256 atoms, 12 displacements): 21 s on 4 vCPUs (AMD EPYC).", "phonopy, phonon spectrum and thermal properties from given force constants (2 atoms): 2 s on 4 vCPUs (AMD EPYC).", "phonopy, phonon dispersion from given force constants (2 atoms): 2 s on 4 vCPUs (AMD EPYC).", "Together these used 1.7 vCPU-minutes."]}}